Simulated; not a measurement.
{"formula": "Hf2PN", "space_group": "P6_3/mmc", "property": "plasma frequency and Fermi velocity", "method": {"name": "r²SCAN", "program": "The DFT code and BoltzTraP2 26.3.1", "known_error": "In our tests on 28 metals, its plasma frequencies missed the measured ones by 13% in the median and were mostly too high, most of all in the magnets Fe and FeSn, at 1.7 and 2.6 times the measured."}, "notes": ["BoltzTraP2 interpolated the bands from 375 irreducible k-points. The sums over the Fermi surface are at 300 K, without spin–orbit coupling. The plasma frequency is Drude's, unscreened. All electrons are taken to have one mean free path λ, which isn't calculated. Correlations that make electrons heavier are left out."], "structure": {"cell": {"a": 3.372, "c": 11.826}, "sites": [["Hf", "4f", "1/3", "2/3", 0.6024], ["P", "2c", "1/3", "2/3", 0.25], ["N", "2a", 0, 0, 0]], "relaxed_in": "r²SCAN", "starting_structure": "a calculated one from the Open Quantum Materials Database"}, "values": {"plasma_frequency_eV": 3.14, "rms_fermi_velocity_1e5_m_per_s": 6.8, "resistivity_times_mean_free_path_1e-16_ohm_m2": 35.1, "lowest_plasma_frequency_eV": 2.73, "highest_plasma_frequency_eV": 3.33, "resistivity_times_mean_free_path_along_best_axis_1e-16_ohm_m2": 30.8, "resistivity_times_mean_free_path_along_worst_axis_1e-16_ohm_m2": 48.8}, "ground_state": {"method": "r²SCAN", "program": "dft", "energy_above_hull_meV_per_atom": 109, "magnetic_order": "none"}, "notes_on_the_results": {"notes": ["The plasma frequency is 3.33 eV in the ab plane and 2.73 along c, with a root mean square of 3.14. On their own k-mesh, these sums have 0.12 states per eV and atom at the Fermi level.", "The resistivity times λ is 30.8 × 10⁻¹⁶ Ω m² in the ab plane and 48.8 along c, with a harmonic mean of 35.1."]}, "run_times": {"this_property": ["r²SCAN single point with band energies, 2 runs (8 atoms, 576 k-points): 25 s (bands at 72 k-points) and 33 s (bands at 160 k-points) on 4 vCPUs (Intel Xeon).", "r²SCAN single point with band energies, 3 runs (8 atoms, 576 k-points): from 6 s (bands at 375 k-points) to 22 s (bands at 320 k-points) on 16 vCPUs, summing to 36 s.", "BoltzTraP2, band interpolation and Boltzmann transport, 3 runs (8 atoms, 7 bands): from 6 s (72 irreducible k-points) to 8 s (375 irreducible k-points) on 4 vCPUs (AMD EPYC), summing to 22 s.", "Together these used 15 vCPU-minutes."]}}